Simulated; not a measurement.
{"formula": "In2(SO4)3·5H2O", "space_group": "P-1", "property": "refractive index and optical absorption", "method": {"name": "r²SCAN+rVV10 by independent particles, moved to HSE06's gap, without excitons, local fields, phonons or spin–orbit coupling", "program": "dft", "known_error": "In our tests on 54 crystals with direct gaps over 1.2 eV, it missed the refractive index measured below the gap by 3% on average, while Abbe numbers were about a quarter too high, and absorption near the edge was often only half the measured."}, "notes": ["Local fields would lower the index and the absorption most for light polarised perpendicular to its layers. In our tests on four layered semiconductors, that index less the one within the layers was 0.2 to 0.6 too high, so a large birefringence may be half the real one, and a small one many times too small or of the wrong sign.", "The onsets share the error of HSE06's gap. In our tests on 19 crystals other than halides to which it gave over 6 eV, HSE06 missed the measured gap, mostly an edge of absorption, by 0.65 eV on average, and was usually too narrow.", "The remaining notes are on the crystal's structure and ground state.", "The gap in r²SCAN+rVV10 is typically 20 to 30% too narrow, by our tests."], "values": {"refractive_index_at_long_wavelengths": 1.56, "electronic_permittivity": 2.44, "refractive_index_at_589_nm": 1.57, "refractive_index_at_589_nm_by_polarisation": {"at 24° from a": 1.57, "at 21° from c": 1.57, "at 24° from b": 1.58}, "birefringence_at_long_wavelengths": 0.016, "birefringence_at_589_nm": 0.016, "abbe_number": 76, "onset_of_direct_absorption_at_1_per_μm_eV": 6.93, "onset_above_band_gap_eV": 0.6, "onset_of_direct_absorption_at_10_per_μm_eV": 7.54, "direct_absorption_at_589_nm_per_μm": 0, "efficiency_of_an_ideal_solar_cell_0.5_μm_thick_by_direct_absorption_percent": 0.0}, "measured": ["Measured on In2(SO4)3(H2O)5 (phase not stated): refractive index 1.48 (at 589 nm, least principal value).", "Measured on In2(SO4)3(H2O)5 (phase not stated): refractive index 1.53 (at 589 nm, greatest principal value)."], "structure": {"cell": {"a": 5.62, "b": 10.728, "c": 11.366, "alpha": 88.53, "beta": 88.45, "gamma": 79.38}, "sites": [["In", "1a", 0, 0, 0], ["In", "1b", 0, 0, 0.5], ["In", "2i", 0.4106, 0.3869, 0.2575], ["H", "2i", 0.1247, 0.616, 0.1668], ["H", "2i", 0.1532, 0.6202, 0.3085], ["H", "2i", 0.2357, 0.6074, 0.9283], ["H", "2i", 0.3021, 0.5869, 0.5524], ["H", "2i", 0.3413, 0.9387, 0.1613], ["H", "2i", 0.3475, 0.8123, 0.0928], ["H", "2i", 0.3707, 0.4659, 0.8984], ["H", "2i", 0.3699, 0.4473, 0.6072], ["H", "2i", 0.4046, 0.9518, 0.3674], ["H", "2i", 0.4292, 0.8188, 0.4373], ["S", "2i", 0.1252, 0.2922, 0.4948], ["S", "2i", 0.2141, 0.2693, 0.0096], ["S", "2i", 0.3051, 0.912, 0.747], ["O", "2i", 0.0243, 0.6669, 0.0323], ["O", "2i", 0.1153, 0.6698, 0.4487], ["O", "2i", 0.1133, 0.9953, 0.6804], ["O", "2i", 0.1356, 0.3748, 0.3883], ["O", "2i", 0.1587, 0.1593, 0.4551], ["O", "2i", 0.2199, 0.5795, 0.2348], ["O", "2i", 0.2221, 0.2931, 0.1378], ["O", "2i", 0.2114, 0.8872, 0.8672], ["O", "2i", 0.2465, 0.1297, 0.9933], ["O", "2i", 0.2377, 0.8873, 0.1236], ["O", "2i", 0.3408, 0.9065, 0.4344], ["O", "2i", 0.3198, 0.3037, 0.5759], ["O", "2i", 0.3463, 0.5558, 0.8721], ["O", "2i", 0.3647, 0.7877, 0.6873], ["O", "2i", 0.4131, 0.3136, 0.9444], ["O", "2i", 0.399, 0.5349, 0.6126], ["O", "2i", 0.4811, 0.0289, 0.2473]], "relaxed_in": "r²SCAN+rVV10", "starting_structure": "a calculated one from the Materials Project"}, "ground_state": {"method": "r²SCAN+rVV10", "program": "dft", "energy_above_hull_meV_per_atom": 0, "magnetic_order": "none"}, "notes_on_the_results": {"notes": ["Every transition is moved up by 1.28 eV, which makes the least direct gap 6.33 eV, as in HSE06. That is also its band gap.", "The transition across r²SCAN+rVV10's least direct gap, at Γ, is forbidden or nearly so: its Kane energy 2|p|²/m is under 0.01 eV. The first transition at that point whose mean Kane energy is 1 eV or more lies 1.67 eV higher.", "Direct absorption that is under 1 per μm, but can still matter in a thick piece, begins at the least direct gap of 6.33 eV.", "Some polarisation reaches 1 per μm at 6.86 eV, and at 6.98 eV all of them do, a spread of 0.12 eV. The first polarisation lies at 39° from c and the last at 32° from a, 87° apart.", "Up to 13 eV, the mean ε₂, smoothed by 0.1 eV, has peaks of 0.83 at 7.7 eV, 0.92 at 8.9 eV and 3.1 at 11.7 eV."]}, "run_times": {"this_property": ["HSE06 single point with band energies (64 atoms, 8 k-points, bands at 5 k-points): 34 s on 32 vCPUs (AMD EPYC).", "r²SCAN+rVV10 single point with independent-particle optics (64 atoms, 36 k-points, 18-point k-mesh for the optics, 315 bands, k·p interpolation between the k-points): 53 s on 16 vCPUs (AMD EPYC).", "r²SCAN+rVV10 single point with independent-particle optics (64 atoms, 36 k-points, 1 k-point for the optics, 106 empty bands): 44 s on 16 vCPUs (AMD EPYC).", "Together these used 44 vCPU-minutes."]}}